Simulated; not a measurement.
{"material": "monolayer arsenene on TaSe₂", "family": "contacts to monolayer semiconductors", "design": {"channel": "arsenene", "contact": "TaSe2", "face": null}, "system": "monolayer arsenene on TaSe₂", "channel": "arsenene", "contact": "TaSe₂", "contact_structure": "2H", "contact_face": "(0001)", "method": "One unstrained sheet on a slab of the contact, relaxed in r²SCAN+rVV10 by our DFT code, with 0.1 eV of Gaussian smearing, from a structure that the learned potential PET-MAD had chosen and relaxed. The free sheet's HSE06 band edges, with spin–orbit shifts from r²SCAN in VASP, are placed by the electrostatic potential at the sheet's innermost atoms. The values are the cells' weighted mean.", "check_against_measurements": {"summary": "Against published spectra of 18 monolayers on clean conductors (such as those of Bruix et al.), hole barriers were 0.20 eV off (root mean square, and 0.64 at worst), and the change from one channel to another 0.13 eV off, while three monolayer transistors' electron barriers (Xing et al. and Liu et al.) were 0.16 to 0.63 eV under the calculated ones. The change from one contact to another is much less sure: in those spectra it was 0.23 eV off, no better than predicting no change (0.20), and in devices, mostly of thicker flakes that were calculated as one sheet, it was 0.34 eV off against 0.42, a gain that rests on one laboratory's series, with only 5 of 14 large calculated changes measured at half their size or more. One more measured contact gave no result, as its relaxation didn't settle. A later comparison, with one spectrum each of MoSSe, WSSe, PtTe₂, phosphorene, arsenene and PbI₂ (such as that of Sakano et al.), was worse: their hole barriers were 0.38 eV off (0.73 for phosphorene), and a change of channel 0.41 eV, against 0.73 for predicting none. Beyond those, only the dichalcogenides of Mo and W, PtSe₂, InSe and GaSe were compared. The other properties, the metallic compounds and most of the other contacts weren't.", "properties": {"electron barrier": {"bar": "missed, with an error of 0.23 eV in a change of contact in spectra, against 0.20 for predicting no change, though it met the bar in devices and, over all the spectra, for a change of channel", "least_change_taken_as_resolved": "0.45 eV"}, "hole barrier": {"bar": "missed, with an error of 0.23 eV in a change of contact in spectra, against 0.20 for predicting no change, though it met the bar in devices and, over all the spectra, for a change of channel", "least_change_taken_as_resolved": "0.45 eV"}}, "failed": {"a barrier's change between two contacts, against spectra": "an error in a change of 0.23 eV, against a bar of 0.40 and 0.20 for predicting no change, though it beat that against devices"}}, "limits": "This is an ideal, clean and static contact to an undoped sheet, unlike a metal that is evaporated straight onto one. The free sheet's edges are moved rigidly, which leaves out the contact's screening of the gap and the mixing of their states. Barriers read from transistors can be far lower. Only pure Fe, Co and Ni have spin, and no charge density wave is looked for, though a contact's free top layer can relax into one. The sheet can shift one thin slab's work function by up to about 0.3 eV.", "definitions": "The electron barrier is the sheet's conduction edge less the Fermi level, and the hole barrier the Fermi level less its valence edge. The spacing is between the two facing planes of atoms. The work of separation parts the two without letting either relax.", "free_sheet": {"structure": "buckled honeycomb", "lattice_A": [3.559, 3.559], "ionisation_energy_eV": 5.683, "electron_affinity_eV": 3.578}, "values": {"electron_barrier_eV": 1.677, "hole_barrier_eV": 0.428, "work_function_of_slab_underside_eV": 5.624, "vacuum_level_change_on_adding_sheet_eV": -0.371, "rigid_work_of_separation_J_per_m2": 0.28, "spacing_between_outer_planes_A": 3.323}, "cells": [{"contact_thickness": "2 layers", "contact_strains": [-0.0092, -0.0092], "area_A2": 131.66, "weight": 0.773, "values": {"electron_barrier_eV": 1.608, "hole_barrier_eV": 0.497, "work_function_of_slab_underside_eV": 5.598, "vacuum_level_change_on_adding_sheet_eV": -0.414, "rigid_work_of_separation_J_per_m2": 0.273, "spacing_between_outer_planes_A": 3.379}, "largest_force_eV_per_A": 0.025, "structure_from_learned_potential": {"cell_A": [[0.0, 12.33, 0.0], [-10.678, -6.165, 0.0], [0.0, 0.0, 28.743]], "symbols": ["As", "As", "As", "As", "As", "As", "As", "As", "As", "As", "As", "As", "As", "As", "As", "As", "As", "As", "As", "As", "As", "As", "As", "As", "Se", "Se", "Se", "Se", "Se", "Se", "Se", "Se", "Se", "Se", "Se", "Se", "Se", "Ta", "Ta", "Ta", "Ta", "Ta", "Ta", "Ta", "Ta", "Ta", "Ta", "Ta", "Ta", "Ta", "Se", "Se", "Se", "Se", "Se", "Se", "Se", "Se", "Se", "Se", "Se", "Se", "Se", "Se", "Se", "Se", "Se", "Se", "Se", "Se", "Se", "Se", "Se", "Se", "Se", "Se", "Ta", "Ta", "Ta", "Ta", "Ta", "Ta", "Ta", "Ta", "Ta", "Ta", "Ta", "Ta", "Ta", "Se", "Se", "Se", "Se", "Se", "Se", "Se", "Se", "Se", "Se", "Se", "Se", "Se"], "positions_A": [[-13.388, -1.935, 20.244], [-11.597, -0.928, 21.62], [-9.813, -1.942, 20.233], [-8.078, -0.92, 21.671], [-11.605, 1.173, 20.305], [-9.816, 2.174, 21.676], [-13.406, 4.224, 20.36], [-11.59, 5.275, 21.667], [-8.048, 1.137, 20.29], [-6.275, 2.161, 21.677], [-9.821, 4.222, 20.289], [-8.041, 5.235, 21.674], [-11.61, 7.291, 20.23], [-9.834, 8.329, 21.607], [-4.515, 1.118, 20.296], [-2.7, 2.167, 21.615], [-6.256, 4.213, 20.296], [-4.468, 5.216, 21.684], [-8.01, 7.283, 20.295], [-6.276, 8.308, 21.737], [-4.466, 7.31, 20.369], [-2.684, 8.333, 21.743], [-6.265, 10.362, 20.358], [-4.502, 11.428, 21.733], [-0.029, -0.126, 16.918], [-0.856, 3.2, 16.921], [-3.305, 0.821, 16.912], [-5.768, -1.535, 16.896], [-8.248, -3.895, 16.909], [-1.69, 6.509, 16.911], [-4.151, 4.149, 16.915], [-6.596, 1.778, 16.917], [-9.062, -0.589, 16.916], [-2.495, 9.823, 16.897], [-4.976, 7.476, 16.896], [-7.433, 5.106, 16.917], [-9.892, 2.715, 16.918], [-1.396, 1.298, 15.247], [-2.231, 4.613, 15.246], [-4.686, 2.248, 15.246], [-7.15, -0.114, 15.24], [-9.622, -2.485, 15.245], [-3.051, 7.931, 15.233], [-5.519, 5.567, 15.24], [-7.974, 3.198, 15.251], [-10.441, 0.821, 15.246], [-3.856, -1.07, 15.233], [-6.336, -3.432, 15.23], [-8.799, 6.522, 15.245], [-0.575, 10.306, 15.242], [-0.032, -0.122, 13.577], [-0.857, 3.198, 13.579], [-3.312, 0.832, 13.574], [-5.78, -1.535, 13.567], [-8.256, -3.909, 13.574], [-1.678, 6.51, 13.575], [-4.146, 4.146, 13.577], [-6.604, 1.783, 13.577], [-9.07, -0.592, 13.576], [-2.491, 9.832, 13.569], [-4.97, 7.466, 13.568], [-7.435, 5.096, 13.579], [-9.888, 2.719, 13.58], [-1.917, -0.474, 10.34], [-2.738, 2.845, 10.34], [-5.202, 0.474, 10.34], [-7.666, -1.897, 10.34], [-10.131, -4.268, 10.34], [-3.559, 6.165, 10.34], [-6.024, 3.794, 10.34], [-8.488, 1.423, 10.34], [-0.274, 5.217, 10.34], [-4.381, 9.485, 10.34], [-6.845, 7.114, 10.34], [-9.309, 4.742, 10.34], [-1.095, 8.536, 10.34], [-1.369, 1.423, 8.677], [-2.19, 4.742, 8.677], [-4.655, 2.371, 8.677], [-7.119, 0.0, 8.677], [-9.583, -2.371, 8.677], [-3.012, 8.062, 8.677], [-5.476, 5.691, 8.677], [-7.94, 3.32, 8.677], [-10.404, 0.948, 8.677], [-3.833, -0.948, 8.677], [-6.297, -3.32, 8.677], [-8.762, 6.639, 8.677], [-0.548, 10.433, 8.677], [-1.917, -0.474, 7.0], [-2.738, 2.845, 7.0], [-5.202, 0.474, 7.0], [-7.666, -1.897, 7.0], [-10.131, -4.268, 7.0], [-3.559, 6.165, 7.0], [-6.024, 3.794, 7.0], [-8.488, 1.423, 7.0], [-0.274, 5.217, 7.0], [-4.381, 9.485, 7.0], [-6.845, 7.114, 7.0], [-9.309, 4.742, 7.0], [-1.095, 8.536, 7.0]]}, "structure_after_dft": {"cell_A": [[0.0, 12.33, 0.0], [-10.678, -6.165, 0.0], [0.0, 0.0, 28.743]], "symbols": ["As", "As", "As", "As", "As", "As", "As", "As", "As", "As", "As", "As", "As", "As", "As", "As", "As", "As", "As", "As", "As", "As", "As", "As", "Se", "Se", "Se", "Se", "Se", "Se", "Se", "Se", "Se", "Se", "Se", "Se", "Se", "Ta", "Ta", "Ta", "Ta", "Ta", "Ta", "Ta", "Ta", "Ta", "Ta", "Ta", "Ta", "Ta", "Se", "Se", "Se", "Se", "Se", "Se", "Se", "Se", "Se", "Se", "Se", "Se", "Se", "Se", "Se", "Se", "Se", "Se", "Se", "Se", "Se", "Se", "Se", "Se", "Se", "Se", "Ta", "Ta", "Ta", "Ta", "Ta", "Ta", "Ta", "Ta", "Ta", "Ta", "Ta", "Ta", "Ta", "Se", "Se", "Se", "Se", "Se", "Se", "Se", "Se", "Se", "Se", "Se", "Se", "Se"], "positions_A": [[-13.382, -1.934, 20.22], [-11.588, -0.923, 21.586], [-9.817, -1.942, 20.195], [-8.072, -0.91, 21.606], [-11.604, 1.171, 20.269], [-9.806, 2.183, 21.618], [-13.402, 4.223, 20.32], [-11.585, 5.276, 21.621], [-8.051, 1.143, 20.224], [-6.281, 2.167, 21.613], [-9.823, 4.23, 20.233], [-8.036, 5.236, 21.61], [-11.619, 7.3, 20.204], [-9.83, 8.33, 21.562], [-4.51, 1.123, 20.251], [-2.708, 2.171, 21.584], [-6.254, 4.215, 20.233], [-4.476, 5.217, 21.632], [-8.019, 7.286, 20.238], [-6.282, 8.312, 21.668], [-4.467, 7.308, 20.321], [-2.685, 8.333, 21.694], [-6.262, 10.368, 20.297], [-4.506, 11.432, 21.675], [-0.025, -0.015, 16.919], [-0.828, 3.292, 16.949], [-3.259, 0.94, 16.888], [-5.721, -1.43, 16.81], [-8.236, -3.795, 16.886], [-1.661, 6.584, 16.867], [-4.103, 4.27, 16.905], [-6.544, 1.882, 16.865], [-9.032, -0.528, 16.904], [-2.463, 9.906, 16.806], [-4.96, 7.58, 16.806], [-7.426, 5.232, 16.869], [-9.882, 2.788, 16.851], [-1.341, 1.456, 15.207], [-2.148, 4.638, 15.205], [-4.603, 2.391, 15.214], [-7.197, -0.002, 15.206], [-9.668, -2.418, 15.207], [-2.993, 7.974, 15.174], [-5.47, 5.583, 15.2], [-7.938, 3.315, 15.222], [-10.396, 0.853, 15.209], [-3.778, -0.893, 15.182], [-6.389, -3.331, 15.179], [-8.84, 6.651, 15.21], [-0.495, 10.5, 15.199], [-0.023, -0.008, 13.491], [-0.826, 3.293, 13.469], [-3.269, 0.957, 13.508], [-5.738, -1.427, 13.552], [-8.248, -3.81, 13.507], [-1.639, 6.582, 13.517], [-4.099, 4.262, 13.506], [-6.551, 1.888, 13.566], [-9.034, -0.526, 13.511], [-2.458, 9.92, 13.545], [-4.958, 7.566, 13.544], [-7.428, 5.219, 13.553], [-9.87, 2.794, 13.568], [-1.917, -0.474, 10.417], [-2.738, 2.845, 10.417], [-5.202, 0.474, 10.417], [-7.666, -1.897, 10.417], [-10.131, -4.268, 10.417], [-3.559, 6.165, 10.417], [-6.024, 3.794, 10.417], [-8.488, 1.423, 10.417], [-0.274, 5.217, 10.417], [-4.381, 9.485, 10.417], [-6.845, 7.114, 10.417], [-9.309, 4.742, 10.417], [-1.095, 8.536, 10.417], [-1.369, 1.423, 8.753], [-2.19, 4.742, 8.753], [-4.655, 2.371, 8.753], [-7.119, 0.0, 8.753], [-9.583, -2.371, 8.753], [-3.012, 8.062, 8.753], [-5.476, 5.691, 8.753], [-7.94, 3.32, 8.753], [-10.404, 0.948, 8.753], [-3.833, -0.948, 8.753], [-6.297, -3.32, 8.753], [-8.762, 6.639, 8.753], [-0.548, 10.433, 8.753], [-1.917, -0.474, 7.075], [-2.738, 2.845, 7.075], [-5.202, 0.474, 7.075], [-7.666, -1.897, 7.075], [-10.131, -4.268, 7.075], [-3.559, 6.165, 7.075], [-6.024, 3.794, 7.075], [-8.488, 1.423, 7.075], [-0.274, 5.217, 7.075], [-4.381, 9.485, 7.075], [-6.845, 7.114, 7.075], [-9.309, 4.742, 7.075], [-1.095, 8.536, 7.075]]}}, {"contact_thickness": "2 layers", "contact_strains": [0.0313, 0.0313], "area_A2": 10.97, "weight": 0.227, "values": {"electron_barrier_eV": 1.912, "hole_barrier_eV": 0.193, "work_function_of_slab_underside_eV": 5.713, "vacuum_level_change_on_adding_sheet_eV": -0.224, "rigid_work_of_separation_J_per_m2": 0.305, "spacing_between_outer_planes_A": 3.133}, "largest_force_eV_per_A": 0.003, "structure_from_learned_potential": {"cell_A": [[3.559, 0.0, 0.0], [-1.78, 3.083, 0.0], [0.0, 0.0, 28.209]], "symbols": ["As", "As", "Se", "Ta", "Se", "Se", "Ta", "Se"], "positions_A": [[1.767, 1.117, 19.832], [3.545, 2.144, 21.209], [-0.005, 0.05, 16.674], [1.774, 1.074, 15.05], [-0.006, 0.044, 13.433], [0.0, 2.055, 10.247], [1.78, 1.028, 8.634], [0.0, 2.055, 7.0]]}, "structure_after_dft": {"cell_A": [[3.559, 0.0, 0.0], [-1.78, 3.083, 0.0], [0.0, 0.0, 28.209]], "symbols": ["As", "As", "Se", "Ta", "Se", "Se", "Ta", "Se"], "positions_A": [[1.772, 1.086, 19.782], [3.552, 2.114, 21.152], [-0.005, 0.034, 16.649], [1.775, 1.061, 15.019], [-0.004, 0.032, 13.394], [0.0, 2.055, 10.327], [1.78, 1.028, 8.708], [0.0, 2.055, 7.071]]}}], "notes_on_the_results": {"notes": ["in the first cell, the contact's top layer has distorted, by up to 0.10 Å, as in a charge density wave that fits this cell or by the sheet's pull, while the slab's bottom was held flat, so the barriers and the step in the vacuum level include any change that this makes in the contact"]}, "run_times": ["starting structure from the learned potential PET-MAD, 2 runs (8 to 102 atoms): 17 to 46 s each on 16 vCPUs (AMD EPYC).", "r²SCAN+rVV10 relaxation in our DFT code (102 atoms): 1,318 s on 60 vCPUs (AMD EPYC).", "r²SCAN+rVV10 single point in our DFT code (102 atoms): 227 s on 60 vCPUs (AMD EPYC).", "r²SCAN+rVV10 single points on the whole and its two parts in our DFT code (102 atoms): 191 s on 60 vCPUs (AMD EPYC).", "r²SCAN+rVV10 relaxation in our DFT code (8 atoms): 76 s on 16 vCPUs (Intel Xeon).", "r²SCAN+rVV10 single point in our DFT code (8 atoms): 30 s on 16 vCPUs (Intel Xeon).", "r²SCAN+rVV10 single points on the whole and its two parts in our DFT code (8 atoms): 16 s on 16 vCPUs (AMD EPYC)."]}